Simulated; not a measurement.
{"material": "amorphous SiO₂/largely crystalline HfO₂ with an oxide layer of 50% C and 50% Ta", "family": "dipole layers between amorphous silica and largely crystalline hafnia", "design": {"dopant": "Ta", "codopant": "C", "share": 50}, "added_cations_1e14_per_cm2": {"C": 3.63, "Ta": 3.63}, "method": "Learned potentials made this structure. NEP89 quenched the two films, and PET-MAD relaxed them, and then, with every mass set to 25 u, melted the middle of the stack at 5000 K, held it at 3200 K for 4.5 ps, cooled it to 1400 K in 9 ps and then to 100 K, and relaxed it. r²SCAN at 500 eV (PAW, Γ point, dipole correction) then relaxed it for up to 12 steps, towards 0.12 eV/Å. Atoms tagged 0 stayed where the potentials put them, and those tagged 2 moved as one body. The undoped stacks' and crystalline oxides' values were calculated beforehand in the DFT code, with the same PAW files. A threshold shift is the vacuum step of a blank, which is the same stack with a layer of HfO₂, less this stack's. In trials with C alone, no chain of bonds joined the silica to the hafnia in 12 of 16 cells. The shift of such a cell is that of two separate faces with the oxide between them, and not of a bonded gate stack. About half of the carbon was free CO₂.", "check_against_measurements": "This method missed its check: for six elements, differences between mean shifts were 0.32 V off, where 0.25 was allowed and predicting no change gives 0.44. That supports a large change's direction, and not its size. The other quantities are unchecked.", "limits": "There is no silicon channel, gate metal or fixed charge, and the layer was put at the interface by hand. The potentials have no explicit long-range electrostatics. PET-MAD's energies favour large dipoles more than r²SCAN's do, so it probably exaggerates differences between layers. The slab's free faces can set its gap. The melt's height is fixed by an assumed volume for each oxide, which the added thickness mostly repeats.", "note": "This is one small glass. Its step scatters from glass to glass by 0.6 to 1.2 V, depending on the layer, so only the mean of many is a prediction. A state's shares are as the DFT code divides it among the atoms, and another division would give other shares.", "zero_of_the_shifts": "The blank only adds HfO₂ to HfO₂, which should shift nothing, yet its vacuum step lies 0.26 ± 0.05 V from that of the stack with no layer, for an unknown cause. So the zero of these shifts is unsure by about that much, and those from the blank were mostly more negative than the measured ones.", "threshold_shift_of_all_cells_V": {"mean": -0.28, "standard_error": 0.088, "cells": 122, "mean_from_the_stack_with_no_layer": -0.017}, "r2SCAN": {"vacuum_step_hafnia_less_silica_eV": -1.569, "slab_gap_eV": 3.921, "highest_filled_state_shares": {"O": 0.96, "Si": 0.0, "Hf": 0.02, "Ta": 0.01, "C": 0.0}, "lowest_empty_state_shares": {"O": 0.39, "Si": 0.0, "Hf": 0.09, "Ta": 0.51, "C": 0.01}, "threshold_shift_V": -0.355, "largest_force_left_eV_per_angstrom": 2.584, "dopants": {"C": {"effective_coordination_number": 1.75, "oxygen_bond_angstrom": 1.158, "share_of_its_oxygens_on_Si": 0.0, "share_of_its_oxygens_on_Hf": 0.14}, "Ta": {"effective_coordination_number": 5.46, "oxygen_bond_angstrom": 1.97, "share_of_its_oxygens_on_Si": 0.11, "share_of_its_oxygens_on_Hf": 0.72}}, "Si_O_Si_bridges": 47, "oxygens_on_one_Si": 2, "O_O_bonds": 1}, "structure_from_the_learned_potentials": {"cell_angstrom": [10.5, 10.5, 30.0], "elements": "O O O O O Si O Si O O O O Si O Si O Si O Si O O O O Si O Si Si Si O Si O O O Si O Si Si O Si Si O O Si O O Si O Si O O O O O O O Si Si O O O O Si O O O O O O Si O O Si O O O O Hf O Hf Hf Hf Hf O O O O O O O Hf O O O O O O Hf O Hf Hf O O O O O O Hf O O O O Hf O Hf O O O Hf O Hf O O O O Hf O O O O O Hf Hf Hf O O Hf Hf O O Hf O Hf Hf Hf Ta O O Ta C O O O O O O O O C O O O O O O C C Ta O Ta O", "tags": "11101000101010011001111111101001000111111101001000110011101000000100001011211122222121222121112122121111212211212121222222112212221211111211211211111111111111111111111111", "positions_angstrom": [[3.862, 2.039, 10.058], [2.65, 7.754, 9.955], [5.838, 5.749, 11.572], [7.817, 4.798, 8.013], [0.133, 4.317, 12.137], [1.522, 1.25, 6.262], [5.402, 3.393, 7.756], [4.64, 0.647, 6.394], [6.131, 10.203, 13.012], [2.52, 8.545, 5.442], [4.157, 4.729, 9.776], [1.077, 5.396, 6.743], [4.323, 0.619, 9.413], [9.558, 6.74, 7.974], [8.636, 4.002, 6.857], [9.587, 0.929, 9.438], [3.104, 7.682, 11.528], [3.071, 0.876, 6.148], [10.462, 2.067, 8.616], [4.362, 8.626, 11.888], [10.412, 7.076, 11.734], [7.54, 6.669, 9.799], [3.926, 0.874, 12.403], [9.809, 5.59, 11.588], [1.551, 10.122, 18.755], [0.448, 8.543, 12.219], [4.917, 10.143, 11.979], [1.106, 8.886, 6.16], [8.315, 5.713, 12.206], [4.436, 5.568, 5.761], [0.708, 10.421, 5.7], [0.632, 2.954, 9.811], [4.964, 9.688, 5.76], [10.241, 6.297, 6.555], [1.336, 2.779, 5.657], [7.511, 9.382, 12.785], [4.434, 5.036, 11.339], [10.36, 9.3, 13.485], [3.575, 2.273, 11.66], [9.7, 0.356, 10.998], [3.338, 6.108, 11.846], [9.642, 5.198, 10.01], [2.011, 4.146, 6.289], [0.235, 9.599, 10.967], [1.316, 8.785, 7.786], [4.153, 4.334, 8.241], [2.064, 2.638, 11.99], [5.995, 3.208, 6.232], [0.04, 7.7, 5.777], [4.352, 5.691, 7.382], [5.895, 5.028, 14.73], [2.0, 8.284, 12.499], [7.597, 3.036, 6.126], [9.241, 5.176, 5.888], [2.972, 10.234, 9.305], [0.587, 2.918, 11.439], [7.196, 6.569, 11.395], [9.753, 3.099, 7.598], [7.128, 8.054, 11.943], [5.626, 4.54, 5.367], [3.855, 8.33, 7.681], [4.02, 8.399, 6.052], [4.667, 7.1, 5.315], [5.421, 1.825, 5.628], [1.115, 1.322, 7.808], [5.374, 10.464, 10.446], [2.792, 3.655, 7.642], [5.012, 0.698, 7.978], [2.661, 8.774, 8.704], [3.067, 4.83, 5.247], [4.418, 3.601, 12.101], [8.626, 5.834, 8.943], [3.968, 2.786, 19.058], [5.676, 3.121, 20.942], [2.19, 2.046, 24.751], [0.943, 9.437, 16.082], [3.871, 9.391, 20.604], [1.582, 1.789, 17.286], [7.44, 8.444, 24.324], [2.188, 5.857, 23.229], [0.439, 8.445, 24.327], [0.44, 3.193, 24.326], [7.44, 6.97, 22.936], [7.368, 2.812, 19.108], [0.439, 9.695, 22.742], [9.682, 5.294, 17.795], [0.44, 1.722, 22.937], [5.69, 7.298, 24.75], [0.44, 4.445, 22.744], [5.631, 6.875, 19.449], [9.187, 9.738, 24.698], [2.171, 8.249, 20.823], [2.311, 2.948, 20.993], [1.315, 4.584, 18.956], [9.188, 2.046, 24.75], [9.126, 0.396, 21.105], [3.94, 8.443, 24.328], [7.438, 1.721, 22.936], [5.645, 1.642, 19.538], [5.688, 5.857, 23.228], [5.693, 5.643, 21.129], [9.366, 7.655, 16.9], [3.931, 8.011, 19.062], [5.656, 8.332, 20.915], [2.189, 7.297, 24.753], [2.179, 5.555, 21.104], [5.688, 0.608, 23.226], [9.189, 7.296, 24.752], [4.101, 0.285, 19.16], [1.895, 6.74, 17.241], [3.937, 4.443, 22.745], [0.418, 9.298, 20.427], [7.439, 9.694, 22.741], [2.296, 6.74, 19.293], [3.937, 9.693, 22.743], [4.038, 5.528, 19.134], [2.187, 9.738, 24.701], [2.188, 0.608, 23.227], [0.439, 6.971, 22.937], [9.189, 0.609, 23.225], [5.689, 2.047, 24.751], [5.688, 4.489, 24.703], [5.679, 0.378, 21.155], [9.233, 5.558, 20.873], [7.439, 3.193, 24.327], [3.939, 1.721, 22.938], [7.278, 8.098, 18.987], [3.939, 6.97, 22.94], [7.437, 4.444, 22.743], [2.186, 4.488, 24.704], [7.434, 4.29, 20.586], [9.189, 5.858, 23.228], [7.416, 9.419, 20.596], [7.077, 3.19, 13.958], [7.248, 5.588, 19.072], [2.399, 1.486, 19.394], [3.923, 4.188, 20.612], [9.188, 4.487, 24.7], [2.202, 0.304, 21.099], [0.361, 3.49, 17.539], [5.69, 9.739, 24.7], [0.554, 3.957, 20.725], [8.94, 6.884, 19.077], [3.939, 3.193, 24.328], [0.349, 0.232, 17.286], [10.166, 1.657, 11.861], [7.294, 0.385, 19.19], [9.669, 8.829, 15.268], [5.631, 1.55, 16.98], [9.226, 10.431, 16.183], [0.383, 7.534, 19.258], [5.547, 7.055, 17.002], [0.408, 2.19, 19.572], [8.359, 10.323, 11.739], [7.07, 1.896, 9.248], [9.72, 10.273, 18.831], [7.997, 8.918, 14.245], [5.124, 7.979, 16.428], [0.706, 4.468, 15.884], [9.094, 3.044, 20.826], [0.087, 7.071, 14.77], [4.716, 8.887, 15.856], [9.438, 2.05, 17.596], [5.541, 1.553, 15.869], [7.262, 2.548, 10.18], [6.491, 4.114, 14.331], [0.317, 6.264, 16.431], [9.098, 8.304, 20.753], [8.897, 1.579, 19.448], [7.461, 3.21, 11.109]]}, "structure_after_r2SCAN": {"cell_angstrom": [10.5, 10.5, 30.0], "elements": "O O O O O Si O Si O O O O Si O Si O Si O Si O O O O Si O Si Si Si O Si O O O Si O Si Si O Si Si O O Si O O Si O Si O O O O O O O Si Si O O O O Si O O O O O O Si O O Si O O O O Hf O Hf Hf Hf Hf O O O O O O O Hf O O O O O O Hf O Hf Hf O O O O O O Hf O O O O Hf O Hf O O O Hf O Hf O O O O Hf O O O O O Hf Hf Hf O O Hf Hf O O Hf O Hf Hf Hf Ta O O Ta C O O O O O O O O C O O O O O O C C Ta O Ta O", "tags": "11101000101010011001111111101001000111111101001000110011101000000100001011211122222121222121112122121111212211212121222222112212221211111211211211111111111111111111111111", "positions_angstrom": [[3.862, 2.028, 10.078], [2.624, 7.733, 9.942], [5.827, 5.659, 11.61], [7.817, 4.798, 8.013], [0.186, 4.293, 12.114], [1.522, 1.25, 6.262], [5.402, 3.393, 7.756], [4.64, 0.647, 6.394], [6.147, 10.152, 13.006], [2.52, 8.545, 5.442], [4.16, 4.72, 9.785], [1.077, 5.396, 6.743], [4.341, 0.622, 9.412], [9.558, 6.74, 7.974], [8.636, 4.002, 6.857], [9.588, 0.899, 9.402], [3.124, 7.676, 11.492], [3.071, 0.876, 6.148], [10.462, 2.067, 8.616], [4.385, 8.623, 11.824], [10.39, 7.061, 11.696], [7.552, 6.631, 9.846], [3.945, 0.845, 12.416], [9.833, 5.547, 11.558], [1.057, 10.148, 18.869], [0.476, 8.521, 12.103], [4.931, 10.136, 11.956], [1.106, 8.886, 6.16], [8.341, 5.6, 12.202], [4.436, 5.568, 5.761], [0.708, 10.421, 5.7], [0.626, 2.924, 9.825], [4.964, 9.688, 5.76], [10.241, 6.297, 6.555], [1.336, 2.779, 5.657], [7.489, 9.303, 12.729], [4.396, 5.002, 11.355], [10.379, 9.271, 13.411], [3.511, 2.221, 11.666], [9.664, 0.333, 10.941], [3.342, 6.12, 11.859], [9.639, 5.161, 9.997], [2.011, 4.146, 6.289], [0.249, 9.614, 10.92], [1.316, 8.785, 7.786], [4.153, 4.334, 8.241], [1.968, 2.41, 12.007], [5.995, 3.208, 6.232], [0.04, 7.7, 5.777], [4.352, 5.691, 7.382], [7.045, 5.438, 15.064], [2.006, 8.293, 12.453], [7.597, 3.036, 6.126], [9.241, 5.176, 5.888], [3.003, 10.213, 9.348], [0.544, 2.853, 11.44], [7.19, 6.452, 11.425], [9.753, 3.099, 7.598], [7.11, 7.924, 12.026], [5.626, 4.54, 5.367], [3.855, 8.33, 7.681], [4.02, 8.399, 6.052], [4.667, 7.1, 5.315], [5.421, 1.825, 5.628], [1.115, 1.322, 7.808], [5.43, 10.505, 10.448], [2.792, 3.655, 7.642], [5.012, 0.698, 7.978], [2.661, 8.774, 8.704], [3.067, 4.83, 5.247], [4.229, 3.599, 12.14], [8.626, 5.834, 8.943], [4.043, 2.753, 19.128], [5.753, 3.037, 20.96], [2.26, 2.01, 24.785], [1.019, 9.538, 15.962], [3.986, 9.378, 20.642], [1.623, 1.834, 17.236], [7.51, 8.407, 24.358], [2.258, 5.821, 23.263], [0.509, 8.408, 24.361], [0.51, 3.157, 24.36], [7.51, 6.934, 22.97], [7.434, 2.78, 19.16], [0.509, 9.659, 22.776], [9.79, 5.357, 17.751], [0.51, 1.686, 22.971], [5.761, 7.262, 24.784], [0.51, 4.409, 22.778], [5.716, 6.852, 19.459], [9.258, 9.701, 24.732], [2.29, 8.218, 20.888], [2.367, 2.935, 21.05], [1.412, 4.611, 18.975], [9.259, 2.01, 24.784], [9.303, 0.321, 21.058], [4.01, 8.407, 24.362], [7.509, 1.684, 22.97], [5.726, 1.594, 19.538], [5.759, 5.821, 23.262], [5.76, 5.582, 21.134], [9.507, 7.734, 16.878], [4.019, 7.999, 19.073], [5.748, 8.263, 20.937], [2.259, 7.26, 24.787], [2.224, 5.521, 21.127], [5.758, 0.572, 23.26], [9.259, 7.26, 24.786], [4.023, 0.254, 19.175], [2.022, 6.906, 17.268], [4.007, 4.407, 22.779], [0.494, 9.102, 20.714], [7.509, 9.658, 22.774], [2.403, 6.713, 19.306], [4.008, 9.657, 22.777], [4.106, 5.504, 19.195], [2.257, 9.702, 24.735], [2.259, 0.572, 23.261], [0.51, 6.935, 22.971], [9.26, 0.572, 23.259], [5.759, 2.011, 24.785], [5.759, 4.453, 24.737], [5.761, 0.292, 21.102], [9.331, 5.516, 20.867], [7.509, 3.156, 24.361], [4.01, 1.685, 22.972], [7.384, 8.076, 19.017], [4.009, 6.934, 22.974], [7.507, 4.408, 22.777], [2.256, 4.452, 24.737], [7.471, 4.255, 20.655], [9.26, 5.821, 23.262], [7.463, 9.414, 20.618], [8.655, 3.813, 14.717], [7.344, 5.551, 19.129], [2.443, 1.542, 19.49], [4.009, 4.156, 20.68], [9.259, 4.45, 24.734], [2.237, 0.255, 21.08], [0.433, 3.556, 17.545], [5.76, 9.702, 24.734], [0.629, 4.011, 20.773], [9.004, 6.836, 19.152], [4.01, 3.156, 24.362], [0.342, 0.419, 16.974], [10.02, 1.654, 11.832], [7.547, 0.322, 19.177], [9.706, 8.822, 15.132], [5.836, 1.41, 16.959], [9.258, 10.595, 15.975], [0.462, 7.472, 19.384], [5.58, 6.78, 17.05], [0.474, 2.31, 19.537], [8.359, 10.196, 11.681], [7.227, 2.009, 9.244], [10.154, 10.254, 18.75], [8.036, 8.858, 14.224], [5.03, 7.418, 16.222], [0.964, 4.566, 15.971], [9.155, 3.016, 20.926], [0.147, 7.087, 14.733], [4.494, 8.035, 15.394], [9.502, 2.091, 17.611], [5.876, 1.383, 15.839], [7.004, 2.491, 10.297], [7.848, 4.629, 14.876], [0.468, 6.36, 16.448], [9.132, 8.216, 20.824], [9.004, 1.645, 19.509], [6.796, 2.976, 11.361]]}, "run_times": ["melt and quench of 2 cells with the learned potential PET-MAD, 64 runs (170 atoms): 2,721 to 7,234 s each on 4 vCPUs (AMD EPYC, Intel Xeon).", "r²SCAN relaxation, 125 runs (170 atoms): 143 to 1,451 s each on 16 vCPUs (AMD EPYC, Intel Xeon).", "HSE06 single point, 4 runs (170 atoms): 526 to 774 s each on 16 vCPUs (AMD EPYC, Intel Xeon)."]}